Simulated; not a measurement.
{"formula": "Cr2NiRh9", "space_group": "P4/mmm", "property": "Bader charges", "method": {"name": "r²SCAN, with Bader's analysis of the density", "program": "our DFT code", "known_error": "In our tests on over 100 crystals, our DFT code's and VASP's mean charges of an element differed by 0.01 e in the median, and by about 0.3 e at most, in perchlorates, where our DFT code's match a calculation with all the electrons."}, "notes": ["Sites are numbered by element in the order of the structure's list, and are given only where an element's atoms differ by 0.05 e or more.", "A Bader charge is not an oxidation state: in a salt it's usually smaller, and in an alloy it also counts how the atoms share the space.", "Our own script averages the atoms' charges, and gives any maximum of the density on a bond between two like atoms of a non-metal or metalloid to those atoms.", "Electrons between the atoms, as in an electride, count as an atom's unless the density has a maximum there.", "The remaining notes are on the crystal's structure and ground state.", "r²SCAN puts the magnetic metals Cr, Fe and Co too low in energy beside many of their compounds, so one that has been made can seem unstable, most of all where that element is among its competing phases.", "r²SCAN can give a metal moments that are too large, or that the real one lacks, and can choose the wrong order."], "values": {"mean_charges_e": {"Cr": 1.03, "Ni": 0.25, "Rh": -0.26}, "charges_of_unlike_sites_e": {"Rh1": -0.11, "Rh2": -0.33, "Rh3": -0.33, "Rh4": -0.22}, "mean_basin_volumes_Å3": {"Cr": 9.5, "Ni": 10.5, "Rh": 14.6}}, "structure": {"cell": {"a": 3.769, "c": 11.319}, "sites": [["Cr", "2g", 0, 0, 0.3309], ["Ni", "1a", 0, 0, 0], ["Rh", "1c", 0.5, 0.5, 0], ["Rh", "2e", 0, 0.5, 0.5], ["Rh", "2h", 0.5, 0.5, 0.333], ["Rh", "4i", 0, 0.5, 0.1652]], "relaxed_in": "r²SCAN", "starting_structure": "a calculated one from the Alexandria database"}, "ground_state": {"method": "r²SCAN", "program": "our DFT code", "energy_above_hull_meV_per_atom": 6, "magnetic_order": "ferrimagnetic"}, "run_times": {"this_property": ["Our DFT code, r²SCAN single point with Bader charges (12 atoms, 800 k-points, spin-polarised): 99 s on 16 vCPUs (Intel Xeon)."]}}